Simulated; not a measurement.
{"formula": "InGa7As8", "space_group": "F-43m", "property": "vacancy", "of": {"defect": "As vacancy", "site": ["As", "16e", 0.1298, 0.1298, 0.1298], "charge": 0}, "method": {"name": "r²SCAN supercell, relaxed in a fixed cell", "program": "dft", "known_error": "In 25 pure metals the vacancy's energy was 0.3 eV from the measured one on average and up to 1.1 eV off, and five vacancies other than O's in compounds with a gap were 0.2 to 1.1 eV too low; no alloy or metallic compound was checked, and of magnetic compounds only two oxides, whose O vacancies were 0.3 and 0.9 eV too high."}, "notes": ["It is in a supercell of 64 atoms that repeats every 11.4 Å.", "In the compound the chemical potential of As is at most its element's, and wherever it is lower, the vacancy costs less by as much.", "Only the neutral defect was calculated, though in a crystal with a gap a charged one may cost less.", "An element's sites are numbered in the order in which the structure lists them."], "structure": {"cell": {"a": 11.448}, "sites": [["In", "4a", 0, 0, 0], ["Ga", "4b", 0.5, 0.5, 0.5], ["Ga", "24g", 0.0001, 0.25, 0.25], ["As", "16e", 0.1298, 0.1298, 0.1298], ["As", "16e", 0.625, 0.625, 0.625]], "relaxed_in": "r²SCAN", "starting_structure": "an ordered model of a disordered alloy, made by putting other elements into a structure from the Materials Project or the Crystallography Open Database and relaxing it with the learned potential PET-OMat"}, "values": {"formation_energy_with_its_atom_put_in_its_element_eV": 2.92, "the_same_with_no_atom_moved_eV": 3.62, "element_as": "black As (space group Cmce, not its usual form)", "change_of_net_moment_muB": 0.9}, "ground_state": {"method": "r²SCAN", "program": "dft", "energy_above_hull_meV_per_atom": 14, "magnetic_order": "none"}, "notes_on_the_results": {"notes": ["Of the sites that DFT relaxed, the cheapest is As1.", "Relaxing moves the nearest atoms: 3 Ga by 0.05 Å inwards on average; 1 In by 1.01 Å inwards. The distances that shorten by 0.4 Å or more, to under 3.6 Å, are 3 Ga–In from 4.05 to 3.17 Å.", "The crystal's gap in r²SCAN is 0.68 eV, and the vacancy leaves 1.0 electrons in it, about 0.4 eV above the valence band (from 0.3 to 1.1 eV in this cell).", "The final run's finer k-points raised the vacancy's energy by 0.08 eV, which is included. A learned potential (PET-OMat) gave DFT its first guesses, and found no other low minimum by pushing the atoms around this vacancy. From the undistorted crystal, DFT reached the same energy. Also relaxed: As2, 1.07 eV higher (its largest move is Ga's 0.30 Å and its highest filled level lies about 0.5 eV above the valence band).", "The remaining notes are on the crystal's structure and ground state.", "At its size, the gap in r²SCAN is typically 20 to 40% too narrow, by our tests, and can be under half the real one."]}, "run_times": {"this_property": ["The learned potential PET-OMat, relaxations of a supercell with a vacancy (63 atoms, 2 defect positions): 35 s on 16 vCPUs (AMD EPYC).", "r²SCAN relaxation in a fixed cell, 9 runs (2×2×2 k-mesh): from 34 s (63 atoms, spin-polarised, 2 steps) to 55 s (63 atoms, 5 steps) on 16 vCPUs (AMD EPYC), summing to 6.4 min.", "r²SCAN single point, 11 runs (63 atoms, spin-polarised): from 36 s (2×2×2 k-mesh) to 1.9 min (32 k-points) on 16 vCPUs (AMD EPYC), summing to 9.2 min.", "r²SCAN single point, 2 runs (16 atoms): 11 s (32 k-points) and 13 s (128 k-points) on 4 vCPUs.", "Together these used 4.3 vCPU-hours.", "Its runs, timed or not, include those on the perfect crystal, but not any shared ones behind its element's energy."]}}